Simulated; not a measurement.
{"formula": "Rh4GaSi3", "space_group": "R3", "property": "relaxed structure and formation energy", "method": {"name": "r²SCAN", "program": "dft", "known_error": "On alloys and other crystals with few anions or none in our tests, it missed measured formation enthalpies by 0.05 eV per atom and volumes by 1.5% on average. Its competing phases and elements may have used any of our builds. Put on one zero, their energies agreed within 0.13 meV per atom in nine of ten, but about one magnetic run in fifty ended in another state."}, "notes": ["A learned potential took the relaxation's first steps, and DFT finished it. No distortion of lower symmetry was looked for, except any that an order of spins or orbitals brings, so the crystal may be unstable against one.", "The hull is built from a list of measured and predicted phases of these elements, in the same method. Most of those were relaxed by a learned potential and then loosely by DFT, which in a few left the potential's cell as it was.", "In our tests the cohesive energies of 22 transition metals missed by 0.4 eV per atom on average, and a compound carries its elements' errors in proportion.", "The states at the Fermi level are averaged over about 0.1 eV.", "A label such as Rh1 counts that element's sites, in the structure's order.", "The formation energy is relative to fcc Rh, α-Ga and diamond Si.", "Our list of phases has no other structure of this formula, so none was compared."], "values": {"formation_energy_eV_per_atom": -0.773, "energy_above_hull_meV_per_atom": 43, "cohesive_energy_eV_per_atom": 5.6, "band_gap_eV": 0.0, "states_at_fermi_level_per_eV_per_atom": 0.58, "unenhanced_sommerfeld_coefficient_mJ_per_K2_per_mol_of_atoms": 1.36, "density_g_per_cm3": 8.89, "volume_Å3_per_atom": 13.21, "magnetic_order": "none", "dimensions_of_bonding": 3, "is_polar": true, "nearest_neighbours_Å": {"Rh–Si": 2.44, "Rh–Ga": 2.52}, "neighbours": {"Rh1": "6 Si (3 at 2.46 and 3 at 2.61 Å), 1 Ga at 2.52 Å and 6 Rh (3 at 2.83 and 3 at 2.96 Å)", "Rh2": "5 Si at 2.44 to 2.65 Å, 2 Ga at 2.52 and 2.62 Å and 6 Rh at 2.83 to 2.96 Å", "Ga": "7 Rh (4 at 2.52 and 3 at 2.62 Å) and 6 Si at 2.92 Å", "Si": "7 Rh at 2.44 to 2.65 Å and 2 Ga at 2.92 Å"}, "shortest_distances_of_other_pairs_Å": {"Si–Si": 2.94}, "lowest_mixture_of_other_formulas": [{"formula": "RhSi", "space_group": "Pnma", "share_of_atoms": 0.75, "formation_energy_eV_per_atom": -0.846, "structure_is_from": "the Materials Project"}, {"formula": "RhGa", "space_group": "Pm-3m", "share_of_atoms": 0.25, "formation_energy_eV_per_atom": -0.727, "structure_is_from": "the Materials Project"}], "energy_above_that_mixture_meV_per_atom": 43}, "structure": {"cell": {"a": 6.651, "c": 8.276}, "sites": [["Rh", "3a", 0, 0, 0], ["Rh", "9b", 0.0158, 0.7556, 0.4687], ["Ga", "3a", 0, 0, 0.6952], ["Si", "9b", 0.1049, 0.3916, 0.9063]], "relaxed_in": "r²SCAN", "before_relaxation": {"source": "a calculated one, made by putting other elements into a structure from the Materials Project or the Crystallography Open Database and relaxing it with the learned potential PET-OMat", "space_group": "R3", "cell": {"a": 6.692, "c": 8.364}, "sites": [["Rh", "3a", 0, 0, 0], ["Rh", "9b", 0.0101, 0.7529, 0.4746], ["Ga", "3a", 0, 0, 0.7001], ["Si", "9b", 0.1048, 0.3909, 0.9113]]}}, "notes_on_the_results": {"notes": ["No lower state came from starting with parallel or opposed spins."]}, "run_times": {"relaxation_and_ground_state": ["The learned potential PET-MAD, first guess at the structure, which DFT may not use (8 atoms): 13 s on 4 vCPUs (Intel Xeon).", "r²SCAN single point, 9 runs (8 atoms): from 9 s (324 k-points, light settings) to 22 s (864 k-points) on 4 vCPUs (AMD EPYC), summing to 2.2 min.", "r²SCAN single point, 5 runs (spin-polarised, light settings): from 10 s (16 atoms, 162 k-points) to 20 s (16 atoms, 216 k-points) on 16 vCPUs (AMD EPYC), summing to 66 s.", "r²SCAN relaxation (8 atoms, 432 k-points, 6 steps): 9 s on 16 vCPUs (AMD EPYC).", "r²SCAN single point with band energies (8 atoms, 432 k-points, bands at 342 k-points): 12 s on 16 vCPUs (AMD EPYC).", "Together these used 33 vCPU-minutes."]}}